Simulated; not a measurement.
{"formula": "Ba6Ru2ON6", "space_group": "R-3", "property": "electric field gradients and quadrupole couplings", "method": {"name": "r²SCAN", "program": "dft", "known_error": "In our tests on 74 crystals, none a known magnet or with a U, 83 quadrupole couplings lay typically 10% from the measured ones, but small ones can be far off, and in four salts with nearly degenerate d orbitals Fe's Mössbauer splittings were mostly 1.6 to 3 times too large."}, "notes": ["The gradients are for atoms at rest. Vzz is the tensor's principal value of largest size. A coupling is the size of eQVzz/h, for the isotope's tabulated quadrupole moment Q (Stone, IAEA, INDC(NDS)-0833, 2021).", "The gradients are those of the magnetic state, whose order, uneven filling of the orbitals or slight distortion can give a site a gradient or an asymmetry that the structure's symmetry forbids. Where it makes a site's atoms differ, the largest is given. An NQR line leaves out the hyperfine field of that order, which would split it.", "The remaining notes are on the crystal's structure and ground state.", "r²SCAN can give a metal moments that are too large, or that the real one lacks, and can choose the wrong order."], "caution": "Some of these results are doubtful; see the notes after them.", "structure": {"cell": {"a": 8.046, "c": 17.295}, "sites": [["Ba", "18f", 0.016, 0.4289, 0.7478], ["Ru", "6c", 0, 0, 0.2492], ["O", "3a", 0, 0, 0], ["N", "18f", 0.0088, 0.2301, 0.2478]], "relaxed_in": "r²SCAN", "starting_structure": "a calculated one, made by putting other elements into a structure from the Materials Project or the Crystallography Open Database and relaxing it with the learned potential PET-OMat"}, "values": {"sites": {"Ba": {"Vzz_1e21_V_per_m2": -9.66, "asymmetry": 0.59, "isotope": "137Ba", "quadrupole_coupling_size_MHz": 55.1, "highest_NQR_line_MHz": 29.1}, "Ru": {"Vzz_1e21_V_per_m2": 4.91, "asymmetry": 0.0, "isotope": "101Ru", "quadrupole_coupling_size_MHz": 54.7, "highest_NQR_line_MHz": 16.4}, "O": {"Vzz_1e21_V_per_m2": 0.07, "asymmetry": 0.0, "isotope": "17O", "quadrupole_coupling_size_MHz": 0.041, "highest_NQR_line_MHz": 0.012}, "N": {"Vzz_1e21_V_per_m2": 2.36, "asymmetry": 0.1, "Vzz_axis": "along c", "isotope": "14N", "quadrupole_coupling_size_MHz": 1.17, "highest_NQR_line_MHz": 0.905}}}, "ground_state": {"method": "r²SCAN", "program": "dft", "energy_above_hull_meV_per_atom": 0, "magnetic_order": "antiferromagnetic"}, "notes_on_the_results": {"notes": ["Among the atoms of N, Vzz lies along 3 different directions.", "By Löwdin's projections, N's p orbital along the axis of Vzz holds 1.30 electrons, and the two across it 1.37 each on average. These counts move charge from anions to cations, so they compare only between sites with like neighbours, and to about 0.03 electron. In our tests an imbalance of under 0.2 electron followed the gradient poorly.", "At Ba, Ru and O, a coarser mesh of k-points may change the gradient by up to a quarter, or by 0.04 × 10²¹ V/m² where it is small.", "The remaining notes are on the crystal's structure and ground state.", "The ground state's Fermi level lies about 0.2 eV below a gap of about 0.6 eV, with 2 holes between them for every 30 atoms.", "The ground state leaves out spin–orbit coupling, which is strong on Ru, and can change or remove the moments, and with them the order and any gap."]}, "run_times": {"this_property": ["r²SCAN single point with electric field gradients, 2 runs (30 atoms, spin-polarised): 30 s (81 k-points) and 62 s (196 k-points) on 16 vCPUs (AMD EPYC).", "r²SCAN single point (30 atoms, 200 k-points, spin-polarised): 69 s on 16 vCPUs (AMD EPYC).", "Together these used 43 vCPU-minutes."]}}